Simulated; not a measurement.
{"formula": "FeSi", "space_group": "P2_13", "property": "the optical frequencies, with the atoms that move in each", "method": {"name": "lattice dynamics at Γ, starting from the crystal as relaxed in PBE", "program": "our DFT code", "run_in": "PBE", "as_run": ["Our DFT code calculated the vibrations at Γ by perturbation theory in PBE, for the relaxed crystal."], "in_general": "The harmonic frequencies at the zone centre of the primitive cell are calculated in the ground state's own method and magnetic order, for a metal or an insulator. They leave out the longitudinal shift, anharmonicity and the rest of the zone, so they can't show that a crystal is stable. Against 15 or more crystals' measurements, r²SCAN's and HSE06's highest frequency was typically 2 or 3% off, more if soft. Our DFT code gives the force constants, or VASP the forces on displaced atoms, from which our own scripts take them. The scripts impose the crystal's symmetry and the acoustic sum rule, and find the modes."}, "notes": ["Our DFT code calculated the vibrations at Γ by perturbation theory in PBE, for the relaxed crystal."], "values": {"lowest_optical_vibration_at_Γ_in_cm⁻¹": 209, "highest_vibration_at_Γ_without_the_longitudinal_shift_in_cm⁻¹": 463}, "structure": {"cell": {"a": 4.448}, "sites": [["Fe", "4a", 0.1138, 0.1138, 0.1138], ["Si", "4a", 0.4091, 0.4091, 0.4091]], "relaxed_in": "PBE", "starting_structure": "a calculated one from the Materials Project"}, "notes_on_the_results": {"notes": ["Optical vibrations at Γ in cm⁻¹, each with the element that has the largest share of its kinetic energy: 209 (×2, 57% Fe), 231 (×3, 66% Fe), 239 (98% Fe), 299 (×3, 64% Fe), 339 (×3, 51% Si), 339 (×2, 57% Si), 360 (×3, 64% Si), 402 (98% Si), 463 (×3, 82% Si). In a polar crystal these are the transverse frequencies.", "Each element's frequency in cm⁻¹, if one of its atoms moved in every primitive cell, all in step, with the other atoms held, as a root mean square over sites and directions: Fe 276 and Si 345. The root mean square of all the frequencies at Γ, with the three acoustic ones as zero, is 312 cm⁻¹."]}, "run_times": {"this_calculation": ["Our DFT code, PBE DFPT Γ-point phonons with their ground state (8 atoms, 432 k-points): 32 s on 16 vCPUs (Intel Xeon)."]}}